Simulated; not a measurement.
{"formula": "Li3Y(BO3)2", "space_group": "P2_1/c", "property": "electric field gradients and quadrupole couplings", "method": {"name": "r²SCAN", "program": "dft", "known_error": "In our tests on 74 crystals, 83 quadrupole couplings of various elements lay typically 10% from the measured ones, and within 25% four times in five, though small ones can be far off."}, "notes": ["The gradients are for atoms at rest. Vzz is the tensor's principal value of largest size. A coupling is the size of eQVzz/h, for the isotope's tabulated quadrupole moment Q (Stone, IAEA, INDC(NDS)-0833, 2021). A site's number counts its element's sites in the structure's order.", "The remaining notes are on the crystal's structure and ground state.", "The gap in r²SCAN is typically 20 to 30% too narrow, by our tests."], "caution": "Some of these results are doubtful; see the notes after them.", "structure": {"cell": {"a": 8.618, "b": 6.38, "c": 9.989, "beta": 116.78}, "sites": [["Li", "4e", 0.1027, 0.2452, 0.4791], ["Li", "4e", 0.2065, 0.56, 0.1666], ["Li", "4e", 0.3356, 0.7209, 0.5403], ["Y", "4e", 0.3186, 0.0268, 0.3008], ["B", "4e", 0.0401, 0.6621, 0.8208], ["B", "4e", 0.4457, 0.1708, 0.1075], ["O", "4e", 0.0927, 0.7084, 0.7119], ["O", "4e", 0.121, 0.2107, 0.6921], ["O", "4e", 0.1629, 0.5573, 0.9467], ["O", "4e", 0.2941, 0.0612, 0.0604], ["O", "4e", 0.4431, 0.6781, 0.2405], ["O", "4e", 0.4889, 0.2123, 0.5142]], "relaxed_in": "r²SCAN", "starting_structure": "a calculated one from the Materials Cloud three-dimensional crystals database, as copied in the data set Massive Atomic Diversity"}, "values": {"sites": {"Li1": {"Vzz_1e21_V_per_m2": 0.174, "asymmetry": 0.93, "isotope": "7Li", "quadrupole_coupling_size_MHz": 0.168, "highest_NQR_line_MHz": 0.095}, "Li2": {"Vzz_1e21_V_per_m2": 0.123, "asymmetry": 0.63, "isotope": "7Li", "quadrupole_coupling_size_MHz": 0.119, "highest_NQR_line_MHz": 0.063}, "Li3": {"Vzz_1e21_V_per_m2": -0.134, "asymmetry": 0.52, "isotope": "7Li", "quadrupole_coupling_size_MHz": 0.13, "highest_NQR_line_MHz": 0.068}, "Y": {"Vzz_1e21_V_per_m2": -6.32, "asymmetry": 0.82}, "B1": {"Vzz_1e21_V_per_m2": 2.71, "asymmetry": 0.07, "Vzz_axis": "at 90° to its shortest bond (to O)", "isotope": "11B", "quadrupole_coupling_size_MHz": 2.66, "highest_NQR_line_MHz": 1.33}, "B2": {"Vzz_1e21_V_per_m2": 2.72, "asymmetry": 0.11, "Vzz_axis": "at 88° to its shortest bond (to O)", "isotope": "11B", "quadrupole_coupling_size_MHz": 2.67, "highest_NQR_line_MHz": 1.34}, "O1": {"Vzz_1e21_V_per_m2": -5.34, "asymmetry": 0.94, "isotope": "17O", "quadrupole_coupling_size_MHz": 3.31, "highest_NQR_line_MHz": 0.883}, "O2": {"Vzz_1e21_V_per_m2": -5.41, "asymmetry": 0.98, "isotope": "17O", "quadrupole_coupling_size_MHz": 3.35, "highest_NQR_line_MHz": 0.889}, "O3": {"Vzz_1e21_V_per_m2": -4.95, "asymmetry": 0.92, "isotope": "17O", "quadrupole_coupling_size_MHz": 3.07, "highest_NQR_line_MHz": 0.821}, "O4": {"Vzz_1e21_V_per_m2": -5.14, "asymmetry": 0.94, "isotope": "17O", "quadrupole_coupling_size_MHz": 3.18, "highest_NQR_line_MHz": 0.849}, "O5": {"Vzz_1e21_V_per_m2": 3.96, "asymmetry": 0.93, "isotope": "17O", "quadrupole_coupling_size_MHz": 2.45, "highest_NQR_line_MHz": 0.656}, "O6": {"Vzz_1e21_V_per_m2": 4.61, "asymmetry": 0.87, "isotope": "17O", "quadrupole_coupling_size_MHz": 2.86, "highest_NQR_line_MHz": 0.772}}}, "ground_state": {"method": "r²SCAN", "program": "dft", "energy_above_hull_meV_per_atom": 0, "magnetic_order": "none"}, "notes_on_the_results": {"notes": ["By Löwdin's projections, B1's p orbital along the axis of Vzz holds 0.55 electrons, and the two across it 0.65 each on average; B2's p orbital along the axis of Vzz holds 0.56 electrons, and the two across it 0.65 each on average. These counts move charge from anions to cations, so they compare only between sites with like neighbours, and to about 0.03 electron. In our tests an imbalance of under 0.2 electron followed the gradient poorly.", "Where the asymmetry is near 1, Vzz's sign and axis say little."]}, "run_times": {"this_property": ["r²SCAN single point with electric field gradients (48 atoms, 84 k-points): 15 s on 16 vCPUs (AMD EPYC).", "r²SCAN single point (48 atoms, 84 k-points): 29 s on 16 vCPUs (AMD EPYC).", "Together these used 12 vCPU-minutes."]}}